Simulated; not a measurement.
{"formula": "Ti2Pd", "space_group": "Cmcm", "property": "orbital make-up of the electronic states", "method": {"name": "r²SCAN, with Löwdin's projections of the states", "program": "our DFT code", "known_error": "In our tests on 61 crystals, our DFT code and VASP agreed within 0.05 eV on a centre and 1 point on a share nine times in ten, but another choice of orbitals often changes a share by 10 to 60% of itself, and typically moves a centre by 0.1 eV, or by 0.3 for an early metal's d and 0.7 for a metal's p."}, "notes": ["Our DFT code projects the states on free atoms' orbitals, made orthogonal by Löwdin's method, and our own script averages over energy, so counts and shares are approximate.", "A shell's centre is the mean energy of the middle 80% of its filled states, over all its element's atoms, and its marks are the means around their 10% and 90% points. Its count includes its share of the bonds, so a formally empty shell has one too.", "Energies are from the Fermi level, and states are counted down to −12 eV, or −17 for Ti 3d. A shell may have gaps between its marks, so its centre is a mean and needn't be a level. Weight in a distant band can pull a mark far out, and the centre too.", "Densities of states are of both spins, and are converged to about 5%, except beside narrow peaks and in dips. Those at the Fermi level are averaged over about 0.1 eV, so beside a steep edge they take in its tail.", "The rest of the states lies in shells that aren't named, such as most elements' outer s, or in no orbital, as between the atoms. Most metals' empty p shells aren't projected on, so their neighbours' counts and shares take in part of that weight.", "The remaining notes are on the crystal's structure and ground state.", "r²SCAN can give a metal moments that are too large, or that the real one lacks, and can choose the wrong order."], "structure": {"cell": {"a": 2.84, "b": 14.902, "c": 4.568}, "sites": [["Ti", "4c", 0, 0.1052, 0.25], ["Ti", "4c", 0, 0.7805, 0.25], ["Pd", "4c", 0, 0.4435, 0.25]], "relaxed_in": "r²SCAN", "starting_structure": "a calculated one from the Open Quantum Materials Database"}, "values": {"filled_shells": {"Ti 3d": {"electrons_per_atom": 2.9, "centre_eV": -1.42, "lower_mark_eV": -3.8, "upper_mark_eV": -0.3}, "Pd 4d": {"electrons_per_atom": 9.3, "centre_eV": -3.66, "lower_mark_eV": -4.9, "upper_mark_eV": -2.0}}, "states_at_the_fermi_level_per_eV_per_atom": 0.8, "mean_states_per_eV_per_atom_in_ranges_from_the_fermi_level": {"−1.5 to 0 eV": 1.03, "−0.3 to 0 eV": 0.82, "0 to 0.3 eV": 0.96, "0 to 1.5 eV": 1.23}, "shares_at_the_fermi_level_percent": {"Ti 3d": 81, "Pd 4d": 7, "the rest": 12}, "states_at_the_fermi_level_per_eV_per_atom_of_its_element": {"Ti 3d": 0.97, "Pd 4d": 0.18}}, "ground_state": {"method": "r²SCAN", "program": "our DFT code", "energy_above_hull_meV_per_atom": 97, "magnetic_order": "antiferromagnetic"}, "notes_on_the_results": {"notes": ["Within 1.5 eV of the Fermi level the density of states, per eV and atom and averaged over about 0.1 eV, is highest (1.79) at +1.35 eV. Within 1.5 eV of the Fermi level it is lowest (0.70) at −1.30 eV.", "The remaining notes are on the crystal's structure and ground state.", "The crystal lies 97 meV per atom above another structure of this formula, a measured one (COD 1522585) in space group I4/mmm."]}, "run_times": {"this_property": ["Our DFT code, r²SCAN single point with density of states (12 atoms, 288 k-points, 1,725-point k-mesh for the density of states, spin-polarised): 68 s on 16 vCPUs (Intel Xeon)."]}}